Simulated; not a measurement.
{"formula": "Ra3YbNb2O9", "space_group": "P-3m1", "property": "band gap", "method": {"name": "HSE06, without phonons or spin–orbit coupling", "program": "dft", "known_error": "In our tests on two compounds of divalent ytterbium, HSE06's gap without spin–orbit coupling was 0.3 and 0.85 eV narrower than the measured one."}, "notes": ["HSE06 with spin–orbit coupling isn't set up here for magnets.", "Spin–orbit coupling, which is left out, splits a partly filled f shell, and may change this gap markedly.", "The remaining notes are on the crystal's structure and ground state.", "Nearly all the compounds of Ra from which the hull is built are copies of like elements' compounds, so a missing competing phase is likelier than usual.", "r²SCAN binds trivalent Yb too weakly, by about 0.6 eV for each Yb atom beyond its usual error, and divalent YbCl₂ by 0.4, in our tests against measurement. It also puts Yb's filled 4f levels too high, which narrows the gap of a compound of divalent Yb or closes it.", "r²SCAN can give a metal moments that are too large, or that the real one lacks, and can choose the wrong order."], "caution": "Some of these results are doubtful; see the notes after them.", "structure": {"cell": {"a": 5.977, "c": 7.341}, "sites": [["Ra", "1a", 0, 0, 0], ["Ra", "2d", "1/3", "2/3", 0.3299], ["Yb", "1b", 0, 0, 0.5], ["Nb", "2d", "1/3", "2/3", 0.832], ["O", "3e", 0.5, 0, 0], ["O", "6i", 0.1772, 0.8228, 0.6838]], "relaxed_in": "r²SCAN", "starting_structure": "a guess, made by putting other elements into another crystal's structure, with its cell estimated from like compounds, by learned potentials and a fit to DFT's volumes"}, "values": {"band_gap_eV": 0.66, "gap_type": "direct", "valence_top_at": "Γ", "conduction_bottom_at": "Γ", "least_direct_gap_eV": 0.66, "band_gap_with_spin_orbit_eV": null}, "ground_state": {"method": "r²SCAN", "program": "dft", "energy_above_hull_meV_per_atom": 0, "band_gap_eV": 0.0, "band_gap_with_spin_orbit_eV": 0.0, "magnetic_order": "ferrimagnetic", "kind_of_order_is_decided_in_this_method": false}, "notes_on_the_results": {"notes": ["HSE06 loses the moments that r²SCAN has, so its result is for a state without any.", "The valence bands are as high at L, to within 0.01 eV.", "The structure was relaxed as a metal's, since r²SCAN leaves it no gap.", "The remaining notes are on the crystal's structure and ground state.", "The magnetic order is undecided, since the lowest states are too close to rank with confidence.", "With an open 4f shell on Yb, the crystal may really have a gap: in our tests r²SCAN left none in NaYbS₂, to which HSE06 gave 2.2 eV.", "Spin–orbit coupling takes the ground state's largest spin moment from 0.37 to 0.25 μB."]}, "run_times": {"this_property": ["HSE06 single point with band energies, with its SCF unconverged, 2 runs (15 atoms, 72 k-points, spin-polarised): 54 s (bands at 1 k-point) and 74 s (bands at 3 k-points) on 32 vCPUs (Intel Xeon).", "HSE06 single point with band energies, 2 runs (15 atoms, 72 k-points, spin-polarised): 7.3 min (bands at 1 k-point) and 12 min (bands at 3 k-points) on 32 vCPUs (Intel Xeon).", "PBEsol+U single point (15 atoms, 18 k-points, spin-polarised): 56 s on 4 vCPUs (Intel Xeon).", "HSE06 single point (15 atoms, 72 k-points, spin-polarised): 1.7 h on 16 vCPUs (Intel Xeon).", "Together these used 39 vCPU-hours."]}}